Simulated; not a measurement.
{"formula": "Y4Ag2AuGa", "space_group": "R-3m", "property": "electric field gradients and quadrupole couplings", "method": {"name": "r²SCAN", "program": "dft", "known_error": "In our tests on 74 crystals, 83 quadrupole couplings of various elements lay typically 10% from the measured ones, and within 25% four times in five, though small ones can be far off."}, "notes": ["Spin–orbit coupling is left out, which can move the gradients at and beside Au. In our tests it moved some heavy elements' by next to nothing, and Bi's in Bi₂Se₃ by over half."], "caution": "Some of these results are doubtful; see the notes after them.", "structure": {"cell": {"a": 5.088, "c": 25.018}, "sites": [["Y", "6c", 0, 0, 0.1241], ["Y", "6c", 0, 0, 0.3741], ["Ag", "6c", 0, 0, 0.2476], ["Au", "3a", 0, 0, 0], ["Ga", "3b", 0, 0, 0.5]], "relaxed_in": "r²SCAN", "starting_structure": "a calculated one from the Alexandria database"}, "values": {"sites": null}, "ground_state": {"method": "r²SCAN", "program": "dft", "energy_above_hull_meV_per_atom": 21, "magnetic_order": "none"}, "notes_on_the_results": {"notes": ["The gradients are for atoms at rest. Vzz is the tensor's principal value of largest size, in 10²¹ V/m², and η its asymmetry. C_Q is the size of eQVzz/h, for ¹⁹⁷Au, which has spin 3/2 and Q = +547 mb (Stone, IAEA, INDC(NDS)-0833, 2021). A site's number counts its element's sites in the structure's order. None is given as a value, since a gradient at Au didn't settle.", "The gradient at Au didn't settle, since its Vzz of about +0.17 changes by 0.19 on a coarser mesh of k-points.", "Vzz at other sites: Y1 −0.57, Y2 +0.22, Ag −0.05, Ga −1.04.", "At another element's site that isn't called unsure, a coarser mesh of k-points may change the gradient by up to a quarter, or by 0.04 × 10²¹ V/m² where it is small."]}, "run_times": {"this_property": ["r²SCAN single point with electric field gradients, 2 runs (8 atoms, 800 eV cutoff): 28 s (1,323 k-points) and 39 s (2,048 k-points) on 16 vCPUs (AMD EPYC)."]}}